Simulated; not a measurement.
{"formula": "MnCoSn4", "space_group": "I422", "property": "Mössbauer parameters", "of": {"nucleus": "119Sn"}, "method": {"name": "r²SCAN", "program": "our DFT code", "known_error": "In our tests its isomer shifts missed 27 measured ones by 0.12 mm/s on average, and its splittings were typically a quarter off, and too large for tin(II)."}, "notes": ["The parameters are for atoms at rest. Velocities are for the γ ray of 23.87 keV. The splitting has the sign of eQVzz, for the excited level's tabulated quadrupole moment Q of −132 mb (Stone, IAEA, INDC(NDS)-0833, 2021).", "The hyperfine field rests on the calculated magnetic order, leaves out its orbital and dipolar parts, and isn't given as a value. At Sb in Pd₂MnSb it was 15% too large (Phys. Rev. C 13, OSTI 7362589).", "The isomer shift is against CaSnO₃ or SnO₂, from the density at the nucleus by a straight line that is fitted to the measured shifts of 27 sites. How well it ranks similar crystals hasn't been tested.", "Spin–orbit coupling is left out, which can move the gradients at and beside Sn. In our tests it moved some heavy elements' by next to nothing, and Bi's in Bi₂Se₃ by over half.", "The gradients are those of the magnetic state, whose order, uneven filling of the orbitals or slight distortion can give a site a gradient or an asymmetry that the structure's symmetry forbids.", "The remaining notes are on the crystal's structure and ground state.", "r²SCAN puts the magnetic metals Cr, Fe and Co too low in energy beside many of their compounds, so one that has been made can seem unstable, most of all where that element is among its competing phases. r²SCAN puts grey tin, the reference for Sn, about 0.1 eV per atom too far below white tin, the metal (against the real difference in Mehl et al., arXiv:2010.07168). So a metal's formation energy can be about 0.1 eV too high for each Sn atom, as our fit to measured intermetallics also finds, with a wide scatter. That changes its energy above the hull only where elemental Sn is a competing phase.", "r²SCAN can give a metal moments that are too large, or that the real one lacks, and can choose the wrong order."], "values": {"sites": {"Sn": {"isomer_shift_mm_per_s": 2.18, "quadrupole_splitting_mm_per_s": 0.87, "Vzz_1e21_V_per_m2": -10.5, "asymmetry": 0.11, "Vzz_axis": "at 27° to its shortest bond (to Mn)", "contact_hyperfine_field_T": null}}}, "structure": {"cell": {"a": 6.593, "c": 5.366}, "sites": [["Mn", "2a", 0, 0, 0], ["Co", "2b", 0, 0, 0.5], ["Sn", "8j", 0.3383, 0.8383, 0.25]], "relaxed_in": "r²SCAN", "starting_structure": "a calculated one from the Materials Project"}, "ground_state": {"method": "r²SCAN", "program": "our DFT code", "energy_above_hull_meV_per_atom": 126, "magnetic_order": "antiferromagnetic"}, "repeats": [{"of": "a Mössbauer calculation", "report": ["Where the record gives no value, any figure that this repeat has for it isn't a value either.", "Mössbauer parameters of ¹¹⁹Sn, by VASP in r²SCAN, for the crystal at rest. Every atom is held where it was in our DFT code's calculation of the quadrupole splitting.", "Sn: quadrupole splitting +0.83 mm/s, from Vzz = −9.96 at 26° to its shortest bond (to Mn) and η = 0.13.", "Vzz is in 10²¹ V/m², and the splitting is for Q = −132 mb.", "Spin–orbit coupling is left out, which can move the gradients at and beside Sn.", "By ABINIT in r²SCAN, with every atom held where it was in our DFT code's calculation, the isomer shift of ¹¹⁹Sn is +2.19 mm/s at Sn. ABINIT freezes the core electrons, so it has a straight-line calibration of its own, which misses 27 measured sites by 0.12 mm/s on average.", "ABINIT's shift is for our DFT code's structure, and comes from a line of its own, fitted to nearly the same measured crystals. The number of sites follows from the structure, which the repeat holds, so it isn't checked."]}], "notes_on_the_results": {"notes": ["At Sn the calculation gives a contact hyperfine field of zero.", "By Löwdin's projections, Sn's valence shell holds 1.54 s and 2.66 p electrons, of which the p orbital along the axis of Vzz holds 1.01 electrons, and the two across it 0.83 each on average. These counts move charge from anions to cations, so they compare only between sites with like neighbours, and to about 0.03 electron. In our tests an imbalance of under 0.2 electron followed the gradient poorly. In a few test crystals an s electron was worth about +3.6 mm/s of shift, and a p electron −0.4."]}, "run_times": {"this_property": ["Our DFT code, r²SCAN single point with electric field gradients, 2 runs (12 atoms, spin-polarised): 27 s (384 k-points) and 39 s (784 k-points) on 16 vCPUs (AMD EPYC).", "Our DFT code, r²SCAN single point (12 atoms, 384 k-points, spin-polarised): 39 s on 16 vCPUs (AMD EPYC).", "Together these used 28 vCPU-minutes."]}}